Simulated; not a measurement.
{"formula": "SrAuSi3", "space_group": "I4mm", "property": "electron–phonon coupling and superconductivity", "method": {"name": "Harmonic phonons and their coupling to the electrons by linear response in r²SCAN, without spin–orbit coupling, and then the isotropic Eliashberg equations, with an assumed μ* of 0.13, the conventional value (arXiv:cond-mat/9604124), which we take at the phonons' root mean square energy", "program": "dft", "known_error": "In our tests on 39 superconductors it gave 0.3 to 5.5 times the measured transition temperature, and typically 1.3 times, on 20 its λ was typically 1.5 times the value inferred from experiment, and a few metals that hardly superconduct, or don't, got transitions of up to 12 K."}, "notes": ["The mesh of phonons stands for a supercell 13 Å wide. The electrons' smearing of 0.4 eV, with which the phonons were calculated, can hide a weak charge-density wave. For the sums over the Fermi surface, the phonons and their coupling were interpolated onto a much denser mesh.", "Spin–orbit coupling is left out, which may matter with Au.", "Our own script gets the gap at 0 K, which is Δ and not 2Δ, from the isotropic transition by Mitrović's fit, the coherence length from that gap, and the penetration depth from λ and the plasma energy, as means over directions for a crystal without defects."], "caution": "Some of these results are doubtful; see the notes after them.", "structure": {"cell": {"a": 4.42, "c": 9.936}, "sites": [["Sr", "2a", 0, 0, 0], ["Au", "2a", 0, 0, 0.3656], ["Si", "2a", 0, 0, 0.6195], ["Si", "4b", 0, 0.5, 0.2431]], "relaxed_in": "r²SCAN", "starting_structure": "a calculated one from the Materials Project"}, "values": {"electron_phonon_coupling_lambda": 0.5, "lambda_by_the_element_that_moves": {"Sr": 0.07, "Au": 0.1, "Si": 0.33}, "three_lowest_branches_share_of_lambda_percent": 23, "most_strongly_coupled_share_of_the_zone_that_gives_half_of_lambda_percent": 38, "superconducting_temperature_K": 1.3, "superconducting_temperature_at_other_mu_star_K": {"0.10": 2.3, "0.16": 0.66}, "superconducting_temperature_anisotropic_K": 1.4, "superconducting_temperature_by_mcmillans_formula_K": 1.6, "superconducting_temperature_by_allen_and_dynes_formula_K": 1.6, "superconducting_gap_meV": 0.2, "gap_spread_percent": 52, "london_penetration_depth_nm": 47, "coherence_length_nm": 630, "sommerfeld_coefficient_with_phonon_enhancement_mJ_per_K2_per_mol_of_formula_units": 4.3, "states_of_both_spins_at_fermi_level_per_eV_per_atom": 0.24, "plasma_energy_eV": 5.1, "root_mean_square_fermi_speed_1e6_m_per_s": 0.9, "coupling_weighted_logarithmic_mean_phonon_energy_meV": 19, "coupling_weighted_root_mean_square_phonon_energy_meV": 25, "lambda_times_mean_square_phonon_energy_meV2": 310, "phonon_energy_below_which_half_of_lambda_lies_meV": 18, "highest_phonon_energy_meV": 45}, "measured": ["The measured superconducting critical temperature is 1.54 K, by magnetisation and transport measurements, on a polycrystal (quoted by Barbero et al., arXiv:1801.03827, 2018).", "Measured: Sommerfeld coefficient 1.2 mJ/(K²·mol of atoms) (BaNiSn3 type, polycrystal, specific heat).", "Measured: superconducting temperature 1.6 K (BaNiSn3 type, polycrystal, zero field; sample made under high pressure, electrical resistivity).", "Measured: superconducting temperature 1.6 K (BaNiSn3 type, polycrystal, electrical resistivity)."], "ground_state": {"method": "r²SCAN", "program": "dft", "energy_above_hull_meV_per_atom": 77, "magnetic_order": "none"}, "notes_on_the_results": {"notes": ["The anisotropic transition temperature is from equations that let the gap vary over the Fermi surface, and follow the density of states away from the Fermi level. At a quarter of that temperature, the middle 90% of the states at the Fermi level have gaps of 0.15 to 0.25 meV, a spread of 52% of their mean.", "With an eighth of the points on the mesh for the Fermi surface, λ comes out within 1%, and the transition within 0.1 K. The full mesh's density of states is within 3% of the converged one. The phonons' own mesh wasn't refined. At q = (0.5, 0, 0.5) in the reciprocal axes of the cell that is given, where a distortion would double the primitive cell, the phonons are merely interpolated, so an instability there could be missed."]}, "run_times": {"this_property": ["r²SCAN single point, 2 runs (5 atoms): 4 s (5×5×5 k-mesh) and 28 s (972 k-points) on 4 vCPUs.", "r²SCAN relaxation (5 atoms, 400 k-points, 2 steps): 7 s on 4 vCPUs (Intel Xeon 6975P-C).", "r²SCAN DFPT electron–phonon coupling with its ground state, Boltzmann resistivity and Eliashberg equations (5 atoms, 432 k-points, 16-point q-mesh, 8,192-point fine k- and q-mesh): 23 min on 16 vCPUs (AMD EPYC).", "Together these used 6.2 vCPU-hours."]}}